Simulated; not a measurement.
{"formula": "Y2Ni4Ge3P", "space_group": "P4mm", "property": "optical response and colour of a metal", "method": {"name": "r²SCAN", "program": "dft", "known_error": "In our tests on 21 metals, its reflectance near 633 nm missed the measured one by 4 percentage points in the median, but by 19 to 28 in copper, TiN and AuAl₂, and in an earlier test by 38 in VN."}, "notes": ["The spectrum is that of independent particles, without local fields or spin–orbit coupling. The free electrons' damping isn't calculated, but taken as 0.1 eV. The transitions between bands are smeared by 0.1 eV, and their lifetimes, which would smooth peaks and dips, are left out.", "A reflectance is a flat surface's at normal incidence, and the colour is that of its mirror reflection in daylight. They and ε are means over polarisations. The film is free-standing and has that mean ε, and the sunlight is AM1.5G. The sphere is far smaller than the wavelength, and a value for a range is a mean over photon energy.", "The lowest plasmon is taken as the first energy at which ε₁ rises through zero with an ε₂ under 2, or under 5 if that zero is sharp. The strongest peak of energy loss can lie far higher. Over 8 eV ε₁ often grazes zero, so the plasmon can be many eV wide, and another zero could have counted. Its energy hasn't been tested against measurement."], "values": {"unscreened_plasma_energy_of_free_electrons_eV": 4.56, "least_unscreened_plasma_energy_over_polarisations_eV": 4.02, "polarisation_of_plasmon_and_onset": "along c", "lowest_plasmon_eV": 17.28, "interband_onset_eV": null, "reflectance_percent": {"450 nm": 40, "550 nm": 41, "633 nm": 43, "650 nm": 43}, "permittivity_at_633_nm": {"ε1": 2.0, "ε2": 12}, "interband_ε2": {"0.5 eV": 46, "0.75 eV": 31, "1 eV": 22, "1.25 eV": 13, "1.5 eV": 10, "2 eV": 12, "3 eV": 11, "5 eV": 9.0}, "colour_CIELAB": {"L*": 71, "a*": 1, "b*": 2, "C*": 2}, "sunlight_absorbed_by_an_opaque_piece_percent": 46, "daylight_through_a_10_nm_film_percent": 36, "width_of_hyperbolic_range_eV": 0.0, "absorption_of_a_small_sphere_in_water_um2_per_um3": {"400 to 700 nm": 18, "700 to 1350 nm": 8.9}, "mean_interband_ε2_from_800_to_2500_nm": 23}, "structure": {"cell": {"a": 3.989, "c": 9.671}, "sites": [["Y", "1a", 0, 0, 0], ["Y", "1b", 0.5, 0.5, 0.4921], ["Ni", "2c", 0.5, 0, 0.2349], ["Ni", "2c", 0.5, 0, 0.7497], ["Ge", "1a", 0, 0, 0.3653], ["Ge", "1a", 0, 0, 0.624], ["Ge", "1b", 0.5, 0.5, 0.8729], ["P", "1b", 0.5, 0.5, 0.1274]], "relaxed_in": "r²SCAN", "starting_structure": "a guess, made by putting other elements into another crystal's structure, and relaxing or resizing it with learned potentials"}, "ground_state": {"method": "r²SCAN", "program": "dft", "energy_above_hull_meV_per_atom": 4, "magnetic_order": "none"}, "notes_on_the_results": {"notes": ["The free electrons' plasma energy is 4.56 eV (4.0 across c and 5.5 along c). The plasmon is given for light polarised along c, where the crystal conducts best. That polarisation's ε₁ first rises through zero at 1.95 eV, but with an ε₂ of 8.5 that is too damped to count as a plasmon. The lowest zero that is sharp, or has little loss, is the plasmon at 17.28 eV.", "For light polarised along c, the ε₂ of the transitions between bands is already over 1 at 0.3 eV, the lowest energy that is looked at, so no onset is given. A clear window, in which it stays under 1 just above the plasmon, is looked for only where the plasmon lies under 5 eV.", "At 633 nm, depending on the polarisation, it reflects 45% across c and 39% along c, a contrast of 5 points by the unrounded values.", "The absorption of a small sphere of it in water has no strong, clear peak between 0.5 and 5 eV, but rises to 43 μm² per μm³ by 5 eV. The sphere's plasmon needs ε₁ near −3.5 and a small ε₂.", "From 1.56 eV to 1.95 eV, ε₁ is negative for one polarisation and positive for another, and that is the widest of several such stretches. But to count as hyperbolic it has to be larger in size than ε₂ in both, and no such range is 0.05 eV wide. Within that stretch it comes nearest at 1.79 eV, where ε is 3.2 + 13i across c and −2.1 + 7.6i along c."]}, "run_times": {"this_property": ["r²SCAN single point with independent-particle optics (10 atoms, 384 k-points, 192-point k-mesh for the optics, 150 bands, k·p interpolation between the k-points): 95 s on 4 vCPUs (AMD EPYC)."]}}